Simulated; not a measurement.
{"formula": "BaLaCuTe3", "space_group": "Pnma", "property": "surface energy and band edges", "of": {"face": "(1 0 1)", "termination": "Cu, with Te at 0.50 Å and Te at 0.96 Å beneath it as cut"}, "method": {"name": "r²SCAN+rVV10 on a slab, with HSE06 for the band edges that are marked so", "program": "dft", "known_error": "In our tests on ten faces, ionisation energies were on average 0.4 eV off in HSE06 and 0.8 in r²SCAN, and up to 1.1 and 1.7 too low (MgO), and seven faces' affinities 0.3 and 0.4 eV off on average, and up to 0.9 and 1.2; the surface energy is untested."}, "notes": ["Those differ slightly, which adds to the error of any difference between the runs, and can by itself fail a check.", "The band edges are the crystal's own, and leave out the face's states in the gap.", "The cut isn't flat, but goes round some atoms.", "The cut breaks 4.7 Ba–Te (3.51 Å), 2.3 Cu–Te (2.66 Å) and 2.3 La–Te (3.16 Å) bonds per nm², for the two new faces together.", "The slab is bare and stoichiometric. A learned potential (PET-OMat) chose its cut and starting positions, from which r²SCAN+rVV10 relaxed it, with its middle held. A reconstruction may have been missed.", "The remaining notes are on the crystal's structure and ground state.", "r²SCAN+rVV10 puts Cu's and Ag's filled d levels too high, so such a compound's gap is typically 0.6 to 1.1 eV too narrow, and can close.", "With spin–orbit coupling a gap in r²SCAN+rVV10 is usually too narrow, so it needn't be nearer the real one than the gap without."], "caution": "The crystal's structure or ground state is in some doubt; see the notes after the results.", "structure": {"cell": {"a": 11.927, "b": 4.52, "c": 14.762}, "sites": [["Ba", "4c", 0.2247, 0.25, 0.0031], ["La", "4c", 0.4854, 0.25, 0.7601], ["Cu", "4c", 0.2602, 0.25, 0.2835], ["Te", "4c", 0.0912, 0.25, 0.3987], ["Te", "4c", 0.2402, 0.25, 0.6806], ["Te", "4c", 0.4447, 0.25, 0.3844]], "relaxed_in": "r²SCAN+rVV10", "starting_structure": "a measured one from the Crystallography Open Database", "slab": {"atoms": 72, "thickness_A": 27.8, "surface_cell": {"a": 4.52, "b": 18.98, "gamma": 90.0}}}, "values": {"surface_energy_J_per_m2": 0.52, "ionisation_energy_eV": 5.26, "electron_affinity_eV": 4.26, "ionisation_energy_hse06_eV": 5.58, "electron_affinity_hse06_eV": 4.22, "gap_at_face_eV": 0.62, "filled_surface_states_above_valence_top_eV": 0.37, "tensile_surface_stress_averaged_over_directions_N_per_m": 0.6, "outer_atoms_move_out_from_slab_middle_A": {"Cu": -0.65}}, "ground_state": {"method": "r²SCAN+rVV10", "program": "dft", "energy_above_hull_meV_per_atom": 0, "magnetic_order": "none"}, "notes_on_the_results": {"notes": ["The values leave out spin–orbit coupling, which takes the crystal's gap from 1.00 to 0.82 eV, and can move both band edges.", "The remaining notes are on the crystal's structure and ground state.", "The ground state's band edges weren't searched for again with spin–orbit coupling, so its gap with that may be too wide."]}, "run_times": {"this_property": ["The learned potential PET-OMat, first guess at the structure, which DFT may not use (24 atoms): 13 s on 4 vCPUs (Intel Xeon).", "The learned potential PET-OMat, screening and relaxations of candidate slabs, 3 runs (at most 128 atoms): from 93 s (1 face) to 9.4 min (14 faces) on 16 vCPUs (AMD EPYC), summing to 13 min.", "r²SCAN+rVV10 relaxation in a fixed cell, 5 runs (10 k-points, cell with vacuum): from 29 s (24 atoms, 6 steps) to 2.6 min (72 atoms, 7 steps) on 16 vCPUs (AMD EPYC), summing to 5.8 min.", "r²SCAN+rVV10 single point, 9 runs: from 14 s (24 atoms, 21 k-points, cell with vacuum) to 99 s (72 atoms, 14 k-points, cell with vacuum) on 16 vCPUs, summing to 4.8 min.", "r²SCAN+rVV10 single point (24 atoms, 56 k-points): 36 s on 4 vCPUs (AMD EPYC 9R45).", "r²SCAN+rVV10 single point with band energies (48 atoms, 21 k-points, bands at 18 k-points, cell with vacuum): 5 s on one H100 GPU.", "r²SCAN+rVV10 single point with band energies (24 atoms, 24 k-points, bands at 1 k-point): 71 s on 4 vCPUs (Intel Xeon Platinum 8259CL).", "r²SCAN+rVV10 single point with band energies (72 atoms, 14 k-points, bands at 13 k-points, cell with vacuum): 3.1 min on 16 vCPUs (Intel Xeon 6975P-C).", "HSE06 single point (24 atoms, 6 k-points): 18 s on 32 vCPUs (AMD EPYC).", "HSE06 single point (24 atoms, 6 k-points): 2.9 min on 32 vCPUs (AMD EPYC).", "HSE06 single point, 2 runs (cell with vacuum): 83 s (24 atoms, 8 k-points) and 3.5 min (48 atoms, 4 k-points) on 16 vCPUs (AMD EPYC).", "Together these used 10 vCPU-hours and 5 s of an H100.", "These runs were for 3 cuts of its faces together."]}}